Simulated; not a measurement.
{"formula": "SeS2", "space_group": "C2", "property": "large polarons", "method": {"name": "r²SCAN+rVV10, by Fröhlich's model and Feynman's solution of it, from the band masses, the Born charges and the vibrations at Γ, with the response to a field in r²SCAN", "program": "dft", "known_error": "In our tests on six simple semiconductors and halides, the electrons' coupling lay within 20% of the value that follows from measurements in five (listed by Devreese, arXiv:cond-mat/0004497) and was half of it in CuCl (whose measured phonon we took from memory), and holes, edges of d or f bands and compounds of Pb, Bi or Po weren't tested."}, "notes": ["Spin–orbit coupling is left out. Where an edge is made of the levels of Se, other than s levels, it can change that carrier's mass severalfold, and the other values change with the mass.", "Masses are in electron masses, at the polar phonons' energy from each band edge, and α is the Fröhlich coupling. The model leaves out short-range forces, which can trap a carrier whatever its α.", "Here k is in the reciprocal vectors of the cell that is given.", "The remaining notes are on the crystal's structure and ground state.", "Another structure of this formula, one from Alexandria in space group P1, lies 19 meV per atom below the crystal.", "The gap in r²SCAN+rVV10 is typically 20 to 30% too narrow, by our tests."], "caution": "Some of these results are doubtful; see the notes after them.", "values": {"electron_frohlich_coupling": null, "electron_polaron_binding_meV": null, "electron_polaron_mass_m_e": null, "hole_frohlich_coupling": null, "hole_polaron_binding_meV": null, "hole_polaron_mass_m_e": null, "mean_longitudinal_polar_phonon_meV": null}, "structure": {"cell": {"a": 5.325, "b": 7.829, "c": 4.545, "beta": 121.3}, "sites": [["Se", "2a", 0, 0, 0], ["S", "4c", 0.1609, 0.8219, 0.4402]], "relaxed_in": "r²SCAN+rVV10", "starting_structure": "a calculated one from the Alexandria database"}, "ground_state": {"method": "r²SCAN+rVV10", "program": "dft", "energy_above_hull_meV_per_atom": 65, "magnetic_order": "none"}, "notes_on_the_results": {"notes": ["A polar vibration is so soft that the coupling depends on small errors in the forces. The lowest polar one lies at 56 cm⁻¹, and its kinetic energy is 69% S and 31% Se. Adding (2.5 meV)² to the square of each vibration's energy changes the coupling by more than our limit of 8%.", "ε∞ is 5.95 and ε₀ is 6.05, and 1/ε∞ − 1/ε₀, as a mean over directions, is 0.00308. The longitudinal polar modes that screen most lie between 7 and 57 meV. One mean stands for them only roughly. Of all this, only ε∞ counts as a value.", "Electrons, at the zone-boundary point k = (0.5, 0.5, −0.5): the conductivity mass is 0.40, and α uses ⟨√m⟩² = 0.61. Summed over the polar modes, α is 0.09, and with a mean phonon of 15 meV the length √(ħ/2mω) is 20.2 Å. The polaron is bound by 1.4 meV, and its mass is 0.41. With the band's anisotropy, the coupling is taken to add to the polaron's mass as α = 0.14 would in a round band. By direction and band, the masses run from about 0.16 to 14 or more, so one mass stands for them only roughly. None of these numbers for the electrons counts as a value, since they rest on that soft vibration, and since in r²SCAN+rVV10 another valley at the zone-boundary point k = (0, 0, 0.5), or a flat stretch of the band, lies within 0.05 eV of their edge, and the model leaves that out.", "Holes, at a point near k = (0.43, 0, 0.31): the conductivity mass is 0.78, and α uses ⟨√m⟩² = 0.83. Summed over the polar modes, α is 0.10, and with a mean phonon of 16 meV the length √(ħ/2mω) is 17.2 Å. The polaron is bound by 1.5 meV, and its mass is 0.79. Another valley at a point near k = (0.02, 1, 0.32), 0.13 eV further from the gap, is left out. None of these numbers for the holes counts as a value, since they rest on that soft vibration.", "With so narrow a calculated gap, ε∞ and a light band's mass can be far off, and the polarons' values with them."]}, "run_times": {"this_property": ["r²SCAN+rVV10 finite-difference Γ-point phonons with their ground state (3 atoms, 180 k-points): 15 s on 16 vCPUs (AMD EPYC).", "r²SCAN DFPT permittivity and Born charges with their ground state (3 atoms, 180 k-points, 600-point k-mesh for the density and further k-points of its own for the field's response): 60 s on 4 vCPUs (AMD EPYC).", "r²SCAN+rVV10 single point with band energies, 8 runs (3 atoms, 105 k-points): from 6 s (bands at 10 k-points) to 11 s (bands at 189 k-points) on 4 vCPUs (AMD EPYC), summing to 66 s.", "Together these used 12 vCPU-minutes."]}}